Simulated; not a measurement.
{"formula": "ScHf3Mn8", "space_group": "Cm", "property": "relaxed structure and formation energy", "method": {"name": "r²SCAN", "program": "dft", "known_error": "On magnetic metals in our tests, it missed measured formation enthalpies by 0.08 eV per atom and volumes by 2% on average. Its competing phases and elements may have used any of our builds. Put on one zero, their energies agreed within 0.13 meV per atom in nine of ten, but about one magnetic run in fifty ended in another state."}, "notes": ["A learned potential took the relaxation's first steps, and DFT finished it. No distortion of lower symmetry was looked for, except any that an order of spins or orbitals brings, so the crystal may be unstable against one.", "The values with spin–orbit coupling rest on a further run, with no atom moved and the spins started along c. All the others leave it out.", "The hull is built from a list of measured and predicted phases of these elements, in the same method. Most of those were relaxed by a learned potential and then loosely by DFT, which in a few left the potential's cell as it was.", "In our tests the cohesive energies of 22 transition metals missed by 0.4 eV per atom on average, and a compound carries its elements' errors in proportion.", "The states at the Fermi level are averaged over about 0.1 eV.", "A label such as Hf1 counts that element's sites, in the structure's order.", "r²SCAN can give a metal moments that are too large, or that the real one lacks, and can choose the wrong order.", "r²SCAN's large moments on Mn made several metals' volumes over 5% too large in our tests."], "caution": "Some of these results are doubtful; see the notes after them.", "structure": {"cell": {"a": 8.781, "b": 5.214, "c": 8.935, "beta": 109.5}, "sites": [["Sc", "2a", 0, 0, 0], ["Hf", "2a", 0.1221, 0, 0.3795], ["Hf", "2a", 0.4945, 0, 0.4994], ["Hf", "2a", 0.617, 0, 0.8738], ["Mn", "2a", 0.0428, 0, 0.6881], ["Mn", "2a", 0.3085, 0, 0.9381], ["Mn", "2a", 0.5759, 0, 0.1878], ["Mn", "2a", 0.8071, 0, 0.4375], ["Mn", "4b", 0.2938, 0.2497, 0.6895], ["Mn", "4b", 0.3259, 0.2509, 0.1864]], "relaxed_in": "r²SCAN", "before_relaxation": {"source": "a calculated one from the Alexandria database", "space_group": "R3m", "cell": {"a": 4.921, "c": 24.168}, "sites": [["Sc", "3a", 0, 0, 0], ["Hf", "3a", 0, 0, 0.1244], ["Hf", "3a", 0, 0, 0.5004], ["Hf", "3a", 0, 0, 0.6258], ["Mn", "3a", 0, 0, 0.3126], ["Mn", "3a", 0, 0, 0.8126], ["Mn", "9b", 0.1666, 0.8334, 0.3961], ["Mn", "9b", 0.1667, 0.8333, 0.8959]]}}, "values": {"formation_energy_eV_per_atom": -0.142, "energy_above_hull_meV_per_atom": 36, "cohesive_energy_eV_per_atom": 4.22, "band_gap_eV": 0.0, "states_at_fermi_level_per_eV_per_atom": 0.64, "unenhanced_sommerfeld_coefficient_mJ_per_K2_per_mol_of_atoms": 1.52, "density_g_per_cm3": 8.78, "volume_Å3_per_atom": 16.07, "magnetic_order": "ferrimagnetic", "kind_of_order_is_decided_in_this_method": false, "net_moment_μB_per_formula_unit": 4.67, "formation_energy_with_spin_orbit_eV_per_atom": -0.145, "band_gap_with_spin_orbit_eV": 0.0, "states_at_fermi_level_with_spin_orbit_per_eV_per_atom": 0.66, "dimensions_of_bonding": 3, "is_polar": true, "nearest_neighbours_Å": {"Mn–Mn": 2.46, "Hf–Mn": 2.9, "Sc–Mn": 2.92}, "neighbours": {"Sc": "12 Mn at 2.92 to 3.08 Å and 4 Hf (2 at 3.15, 1 at 3.17 and 1 at 3.20 Å)", "Hf1": "12 Mn at 2.90 to 3.15 Å, 3 Hf (1 at 3.08 and 2 at 3.16 Å) and 1 Sc at 3.20 Å", "Hf2": "12 Mn at 2.92 to 3.11 Å and 4 Hf (1 at 3.08, 1 at 3.15 and 2 at 3.16 Å)", "Hf3": "12 Mn at 2.92 to 3.07 Å, 3 Sc (2 at 3.15 and 1 at 3.17 Å) and 1 Hf at 3.15 Å", "Mn1": "6 Mn at 2.49 to 2.64 Å, 1 Sc at 2.93 Å and 5 Hf (2 at 3.04 and 3 at 3.06 Å) [icosahedron]", "Mn2": "6 Mn (4 at 2.54 and 2 at 2.64 Å), 3 Sc (1 at 2.94 and 2 at 3.05 Å) and 3 Hf (1 at 2.95 and 2 at 3.05 Å) [icosahedron]", "Mn3": "6 Mn (1 at 2.46, 4 at 2.55 and 1 at 2.64 Å), 4 Hf (1 at 2.95, 2 at 3.07 and 1 at 3.10 Å) and 2 Sc at 3.05 Å [icosahedron]", "Mn4": "6 Mn (1 at 2.46, 1 at 2.49 and 4 at 2.64 Å) and 6 Hf (2 at 2.98, 2 at 3.02 and 2 at 3.03 Å) [icosahedron]", "Mn5": "6 Mn at 2.54 to 2.64 Å, 5 Hf at 2.92 to 3.11 Å and 1 Sc at 3.05 Å [icosahedron]", "Mn6": "6 Mn at 2.54 to 2.64 Å, 4 Hf at 2.90 to 3.15 Å and 2 Sc at 2.92 and 3.08 Å [icosahedron]"}, "lowest_mixture_of_other_formulas": [{"formula": "HfMn2", "space_group": "P6_3/mmc", "share_of_atoms": 0.75, "formation_energy_eV_per_atom": -0.192, "structure_is_from": "the Materials Project"}, {"formula": "ScMn2", "space_group": "Fd-3m", "share_of_atoms": 0.25, "formation_energy_eV_per_atom": -0.138, "structure_is_by_analogy": true}], "energy_above_that_mixture_meV_per_atom": 36}, "notes_on_the_results": {"notes": ["The crystal's relaxation began in space group R3m with 12 atoms in the primitive cell, and didn't keep that symmetry.", "The formation energy is relative to hcp Sc (ferromagnetic in r²SCAN, unlike the real metal; the moments lower that metal by about 40 meV per Sc atom), hcp Hf and antiferromagnetic δ-Mn (lower in r²SCAN than its usual form).", "Another structure of this formula, one from Alexandria in space group R3m, lies 1 meV per atom above the crystal, which counts as a tie, and has nearly the same volume.", "The magnetic order is undecided, since the lowest states are too close to rank with confidence."]}, "run_times": {"relaxation_and_ground_state": ["The learned potential PET-OMat, first guess at the structure, which DFT may not use (12 atoms): 7 s on 4 vCPUs (Intel Xeon).", "r²SCAN single point, 4 runs (12 atoms, spin-polarised): from 74 s (256 k-points, light settings) to 5.5 min (64 k-points) on 4 vCPUs (AMD EPYC), summing to 9.9 min.", "r²SCAN single point (12 atoms, 256 k-points, spin-polarised, light settings): 8.6 min on 16 vCPUs (Intel Xeon).", "r²SCAN relaxation, 18 runs (spin-polarised): from 21 s (12 atoms, 242 k-points, 6 steps) to 3.8 min (24 atoms, 120 k-points, 5 steps) on 16 vCPUs, summing to 22 min.", "r²SCAN single point, 18 runs (12 atoms, 256 k-points, light settings): from 20 s to 1.9 min (spin-polarised) on 4 vCPUs (AMD EPYC), summing to 14 min.", "r²SCAN single point, 55 runs (spin-polarised): from 19 s (12 atoms, 256 k-points, light settings) to 3.1 min (24 atoms, 264 k-points) on 16 vCPUs (AMD EPYC), summing to 38 min.", "r²SCAN single point with band energies (12 atoms, 500 k-points, bands at 356 k-points, spin-polarised): 2.1 min on 16 vCPUs (AMD EPYC).", "r²SCAN single point with density of states (12 atoms, 108 k-points, 864-point k-mesh for the density of states, spin-polarised): 42 s on 16 vCPUs (AMD EPYC).", "r²SCAN+SOC single point with density of states (12 atoms, 108 k-points, 864-point k-mesh for the density of states): 2.9 min on 16 vCPUs (AMD EPYC).", "Together these used 21 vCPU-hours."]}}